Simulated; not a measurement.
{"material": "Pm-3m FeNi₃(100) on Fm-3m PaAs(100)", "family": "joints between two conductors", "design": {"substrate": "PaAs", "film": "FeNi3", "fit": 1}, "method": "Our DFT code. r²SCAN+rVV10 with PAW at 480 eV and a dipole correction, on two stoichiometric slabs that meet at one interface, in vacuum. Each slab is about 12 Å thick. The learned potential PET-MAD, with D3, thins the strained film, relaxes each slab's far face, and searches the placings of a few stored endings. It moves a magnetic metal, and some other magnets, only as a whole, and those thin as a usual metal does. For up to three pairs of endings, DFT then relaxes up to 6 Å on each side of the interface, with the rest of the film rigid, and the same atoms of each slab alone. The values are those of the pair with the highest work of separation less the cost of its two cuts, which is the potential's less what the bare slabs gain in DFT. The crystals were relaxed once beforehand in VASP's r²SCAN+rVV10, and PET-MAD ranked their faces.", "check_against_measurements": {"summary": "The works were compared with published values for 30 pairs. The 6 pairs of solid elements, whose values rest on estimated surface energies, were 0.27 J/m² off (root mean square), but the 24 of a metal on a carbide, nitride or boride, mostly measured as liquid drops and then raised by 28% (the median by which the solid metals' calculated surface energies exceed their liquids' measured surface tensions), were 1.3 J/m² too high on average, and their differences hardly beat predicting none (1.15 against 1.26 J/m²). The work functions of 41 faces, nearly all of elements, were 0.31 eV off, and 0.11 eV too low on average. Works between other compounds, and the distance, are unchecked. About a fifth of the library was added after this comparison: most of its magnets, ordered alloys and semimetals, every crystal of over 24 atoms, and those with Pr, Nd or a noble gas.", "properties": {"work of separation": {"bar": "missed, with an error in a change of 1.18 J/m², against a bar of 0.45 and 1.44 for predicting no change", "least_change_taken_as_resolved": "1.45 J/m²"}, "contact potential": {"bar": "missed, with an error in a change of 0.41 eV, against a bar of 0.30 and 0.82 for predicting no change", "least_change_taken_as_resolved": "0.45 eV"}}}, "no_result": "The electrons did not reach self-consistency.", "run_times": ["structure search with the learned potential PET-MAD and D3 (112 atoms): 119 s on 16 vCPUs (AMD EPYC).", "a step, with no result, 2 runs: 8,233 to 21,021 s each on 16 vCPUs (AMD EPYC).", "r²SCAN+rVV10 relaxation of a slab in our DFT code, 2 runs (80 atoms): 118 to 131 s each on 16 vCPUs (AMD EPYC).", "r²SCAN+rVV10 relaxation of a slab in our DFT code (32 atoms): 190 s on 16 vCPUs (AMD EPYC).", "r²SCAN+rVV10 single point of a slab in our DFT code, 2 runs (80 atoms): 143 to 167 s each on 16 vCPUs (AMD EPYC).", "r²SCAN+rVV10 single point of a slab in our DFT code (32 atoms): 143 s on 16 vCPUs (AMD EPYC)."]}